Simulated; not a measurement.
{"formula": "MgMnV(PO4)2F2", "space_group": "P-1", "property": "band gap and magnetic moments under pressure", "method": {"name": "r²SCAN+U (U = 1.7 eV on Mn and 1 eV on V), from cells of slightly less and more volume with the shape and atoms relaxed, at 0 K", "program": "dft", "known_error": "In our tests of r²SCAN on nine mostly stiff crystals without moments, the gap's dE/d ln V was on average 1.0 eV from the measured one and its dE/dP 7 meV per GPa, though a soft crystal's error per GPa can be many times that, and those tests say nothing of a magnet's slopes."}, "notes": ["The remaining notes are on the crystal's structure and ground state.", "In our tests on oxides, the gap in r²SCAN with a U missed measured ones by 0.5 eV on average, and was about as often too wide as too narrow.", "r²SCAN+U can choose the wrong magnetic order, or give one to a crystal that really has none."], "caution": "Some of these results are doubtful; see the notes after them.", "structure": {"cell": {"a": 5.205, "b": 5.374, "c": 7.269, "alpha": 69.09, "beta": 70.59, "gamma": 89.32}, "sites": [["Mg", "1a", 0, 0, 0], ["Mn", "1c", 0, 0.5, 0], ["V", "1f", 0.5, 0, 0.5], ["P", "2i", 0.389, 0.6331, 0.2519], ["O", "2i", 0.1764, 0.6901, 0.1443], ["O", "2i", 0.318, 0.2816, 0.9099], ["O", "2i", 0.3466, 0.3351, 0.3884], ["O", "2i", 0.346, 0.8175, 0.3823], ["F", "2i", 0.1693, 0.8909, 0.7505]], "relaxed_in": "r²SCAN+U (U = 1.7 eV on Mn and 1 eV on V)", "starting_structure": "a calculated one from the Materials Project"}, "values": {"gap_slope_with_pressure_meV_per_GPa": null, "gap_slope_with_log_volume_eV": null, "least_direct_gap_slope_with_log_volume_eV": null, "log_moment_slope_with_log_volume": 0.11, "hydrostatic_bulk_modulus_GPa": 100.0}, "ground_state": {"method": "r²SCAN+U", "program": "dft", "energy_above_hull_meV_per_atom": 50, "band_gap_eV": 0.45, "magnetic_order": "antiferromagnetic"}, "notes_on_the_results": {"notes": ["With 2% less and more volume (steps of 0.02 in ln V), and the shape and atoms relaxed, in the same magnetic order, the pressure changes by +2.04 and −1.95 GPa, which is a bulk modulus of 100 GPa. Each 1% of volume changes a by 0.42%, b by 0.21% and c by 0.23%, and the angles too.", "The r²SCAN+U gap changes by −39 meV when squeezed and by +49 meV when stretched. Those make no single slope. The squeezed side alone gives a dE/d ln V of 1.93 eV and the stretched side 2.47, and neither counts as a result.", "The least direct gap changes by −40 meV when squeezed and by +50 meV when stretched. Those make no single slope. The squeezed side alone gives a dE/d ln V of 2.02 eV and the stretched side 2.51, and neither counts as a result.", "The integral of the spin density's size, which is 0.42 μB per atom, changes by −0.23% when squeezed and by +0.23% when stretched, so d ln m/d ln V is 0.11."]}, "run_times": {"this_property": ["r²SCAN+U relaxation in a fixed cell, 11 runs (30 atoms, 120 k-points, spin-polarised): from 46 s (2 steps) to 2.0 min (6 steps) on 16 vCPUs (AMD EPYC), summing to 17 min.", "r²SCAN+U single point with band energies, 3 runs (30 atoms, 120 k-points, spin-polarised): from 39 s (bands at 37 k-points) to 53 s (bands at 62 k-points) on 16 vCPUs (AMD EPYC), summing to 2.2 min.", "Together these used 5.1 vCPU-hours."]}}